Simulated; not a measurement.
{"formula": "Ba2P6O17", "space_group": "P2_1", "property": "surface energy and band edges", "of": {"face": "(0 1 1)", "terminations": ["BaO, with O at 0.45 Å beneath it as cut", "PO2, with O at 0.54 Å beneath it as cut"]}, "method": {"name": "r²SCAN on a slab", "program": "dft"}, "notes": ["The cut breaks 10.7 Ba–O (2.64 to 3.28 Å) and 0.9 P–O (1.61 Å) bonds per nm², for the two new faces together.", "The slab's two sides differ, so its energy and stress are their means, and any pair of numbers is in the order of the terminations.", "The slab is bare and stoichiometric. A learned potential (PET-OMat) chose its cut.", "The remaining notes are on the crystal's structure and ground state.", "The gap in r²SCAN is typically 20 to 30% too narrow, by our tests."], "caution": "Some of these results are doubtful; see the notes after them.", "structure": {"cell": {"a": 7.388, "b": 13.424, "c": 7.46, "beta": 105.64}, "sites": [["Ba", "2a", 0.1148, 0, 0.2639], ["Ba", "2a", 0.163, 0.2163, 0.7048], ["P", "2a", 0.009, 0.7818, 0.8253], ["P", "2a", 0.0643, 0.4972, 0.2775], ["P", "2a", 0.3864, 0.6918, 0.8448], ["P", "2a", 0.3905, 0.4778, 0.8564], ["P", "2a", 0.3994, 0.7827, 0.4983], ["P", "2a", 0.4789, 0.4688, 0.2765], ["O", "2a", 0.0383, 0.3805, 0.3032], ["O", "2a", 0.0188, 0.2998, 0.9891], ["O", "2a", 0.0595, 0.5474, 0.4532], ["O", "2a", 0.0618, 0.0365, 0.8984], ["O", "2a", 0.0813, 0.1991, 0.2996], ["O", "2a", 0.2039, 0.821, 0.4327], ["O", "2a", 0.2272, 0.4104, 0.7952], ["O", "2a", 0.2374, 0.7727, 0.8556], ["O", "2a", 0.2759, 0.5082, 0.2533], ["O", "2a", 0.2939, 0.5879, 0.8676], ["O", "2a", 0.3691, 0.0316, 0.6132], ["O", "2a", 0.3971, 0.6903, 0.6374], ["O", "2a", 0.4319, 0.2077, 0.0205], ["O", "2a", 0.4638, 0.9859, 0.2433], ["O", "2a", 0.4726, 0.3598, 0.3478], ["O", "2a", 0.4964, 0.4574, 0.0725], ["O", "2a", 0.4905, 0.2532, 0.6297]], "relaxed_in": "r²SCAN", "starting_structure": "a calculated one from the Materials Project", "slab": {"atoms": 150, "thickness_A": 19.0, "surface_cell": {"a": 7.39, "b": 15.36, "gamma": 97.5}}}, "values": {"mean_surface_energy_J_per_m2": null, "ionisation_energy_eV": null, "electron_affinity_eV": null}, "ground_state": {"method": "r²SCAN", "program": "dft", "energy_above_hull_meV_per_atom": 0, "magnetic_order": "none"}, "notes_on_the_results": {"notes": ["As cut, the slab has an electric field inside, from a polar cut or from charge that passes between its sides, and it wasn't relaxed. Another termination of this face needn't have one. Such a field tilts a slab's levels, and makes its energy depend on its thickness. So its figures are unreliable, and none is given as a value.", "The remaining notes are on the crystal's structure and ground state.", "Learned potentials relaxed some other structures of this formula and put them higher, and DFT didn't calculate them, so one may still be lower."], "on_the_method": {"known_error": "None applies, since it gives no value."}}, "run_times": {"this_property": ["The learned potential PET-OMat, first guess at the structure, which DFT may not use (50 atoms): 13 s on 4 vCPUs (Intel Xeon).", "The learned potential PET-OMat, screening and relaxations of candidate slabs, 6 runs: from 5.1 min (at most 128 atoms, 1 face) to 21 min (at most 200 atoms, 7 faces) on 16 vCPUs, summing to 66 min.", "r²SCAN relaxation in a fixed cell, 7 runs (cell with vacuum): from 1.8 min (150 atoms, 4 k-points, 10 steps) to 5.8 min (150 atoms, 6 k-points, 10 steps) on 16 vCPUs, summing to 23 min.", "r²SCAN single point, 24 runs: from 15 s (100 atoms, 2 k-points, cell with vacuum) to 12 min (200 atoms, 32 k-points, cell with vacuum) on 16 vCPUs, summing to 57 min.", "r²SCAN single point with band energies, 4 runs: from 12 s (50 atoms, 12 k-points, bands at 1 k-point) to 6.0 min (150 atoms, 6 k-points, bands at 14 k-points, cell with vacuum) on 16 vCPUs, summing to 15 min.", "HSE06 single point (50 atoms, 12 k-points): 32 s on 32 vCPUs (AMD EPYC).", "HSE06 single point, 2 runs (100 atoms, 2 k-points, cell with vacuum): 74 s to 1.7 min each on 16 vCPUs (AMD EPYC).", "Together these used 44 vCPU-hours.", "These runs were for 7 cuts of its faces together."]}}